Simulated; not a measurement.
{"formula": "BaNi3Si2", "space_group": "P6_3/mmc", "property": "optical response and colour of a metal", "method": {"name": "r²SCAN", "program": "dft", "known_error": "In our tests on 21 metals, its reflectance near 633 nm missed the measured one by 4 percentage points in the median, but by 19 to 28 in copper, TiN and AuAl₂, and in an earlier test by 38 in VN."}, "notes": ["The spectrum is that of independent particles, without local fields or spin–orbit coupling. The free electrons' damping isn't calculated, but taken as 0.1 eV. The transitions between bands are smeared by 0.1 eV, and their lifetimes, which would smooth peaks and dips, are left out.", "A reflectance is a flat surface's at normal incidence, and the colour is that of its mirror reflection in daylight. They and ε are means over polarisations. The film is free-standing and has that mean ε, and the sunlight is AM1.5G. The sphere is far smaller than the wavelength, and a value for a range is a mean over photon energy.", "The lowest plasmon is taken as the first energy at which ε₁ rises through zero with an ε₂ under 2, or under 5 if that zero is sharp. The strongest peak of energy loss can lie far higher. Over 8 eV ε₁ often grazes zero, so the plasmon can be many eV wide, and another zero could have counted. Its energy hasn't been tested against measurement."], "structure": {"cell": {"a": 3.948, "c": 14.931}, "sites": [["Ba", "2b", 0, 0, 0.25], ["Ni", "2a", 0, 0, 0], ["Ni", "4f", "1/3", "2/3", 0.0733], ["Si", "4f", "1/3", "2/3", 0.5806]], "relaxed_in": "r²SCAN", "starting_structure": "a calculated one from the Alexandria database"}, "values": {"unscreened_plasma_energy_of_free_electrons_eV": 4.81, "least_unscreened_plasma_energy_over_polarisations_eV": 1.56, "polarisation_of_plasmon_and_onset": "across c", "lowest_plasmon_eV": 12.23, "interband_onset_eV": null, "reflectance_percent": {"450 nm": 39, "550 nm": 47, "633 nm": 53, "650 nm": 54}, "permittivity_at_633_nm": {"ε1": -2.2, "ε2": 10}, "interband_ε2": {"0.5 eV": 55, "0.75 eV": 19, "1 eV": 15, "1.25 eV": 16, "1.5 eV": 14, "2 eV": 9.7, "3 eV": 7.9, "5 eV": 6.4}, "plasmonic_quality_−ε1/ε2_at_633_nm": 0.22, "colour_CIELAB": {"L*": 74, "a*": 2, "b*": 10, "C*": 10}, "sunlight_absorbed_by_an_opaque_piece_percent": 42, "daylight_through_a_10_nm_film_percent": 42, "width_of_hyperbolic_range_eV": 0.0, "absorption_of_a_small_sphere_in_water_um2_per_um3": {"400 to 700 nm": 26, "700 to 1350 nm": 6.1}, "mean_interband_ε2_from_800_to_2500_nm": 20}, "ground_state": {"method": "r²SCAN", "program": "dft", "energy_above_hull_meV_per_atom": 41, "magnetic_order": "none"}, "notes_on_the_results": {"notes": ["The free electrons' plasma energy is 4.81 eV (5.8 across c and 1.6 along c). The plasmon is given for light polarised across c, where the crystal conducts best. That polarisation's ε₁ first rises through zero at 2.61 eV, but with an ε₂ of 7.2 that is too damped to count as a plasmon. The lowest zero that is sharp, or has little loss, is the plasmon at 12.23 eV.", "For light polarised across c, the ε₂ of the transitions between bands is already over 1 at 0.3 eV, the lowest energy that is looked at, so no onset is given. A clear window, in which it stays under 1 just above the plasmon, is looked for only where the plasmon lies under 5 eV.", "At 633 nm, by axis, ε is −5.7 + 8.2i across c and 4.9 + 13i along c. Depending on the polarisation, it reflects 58% across c and 42% along c, a contrast of 16 points.", "The absorption of a small sphere of it in water has no strong, clear peak between 0.5 and 5 eV, but rises to 55 μm² per μm³ by 5 eV. The sphere's plasmon needs ε₁ near −3.5 and a small ε₂.", "From 0.75 eV to 2.59 eV, ε₁ is negative for one polarisation and positive for another, and that is the widest of several such stretches. But to count as hyperbolic it has to be larger in size than ε₂ in both, and no such range is 0.05 eV wide. Within that stretch it comes nearest at 1.08 eV, where ε is −25 + 18i across c and 11 + 16i along c."]}, "run_times": {"this_property": ["r²SCAN single point with independent-particle optics (12 atoms, 363 k-points, 176 bands, k·p interpolation between the k-points): 1.7 min on 4 vCPUs (AMD EPYC)."]}}